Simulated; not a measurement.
{"formula": "Sc3WMn8", "space_group": "P1", "property": "plasma frequency and Fermi velocity", "method": {"name": "r²SCAN", "program": "The DFT code and BoltzTraP2 26.3.1", "known_error": "In our tests on 28 metals, its plasma frequencies missed the measured ones by 13% in the median and were mostly too high, most of all in the magnets Fe and FeSn, at 1.7 and 2.6 times the measured."}, "notes": ["BoltzTraP2 interpolated the bands from 2146 irreducible k-points. The sums over the Fermi surface are at 300 K, without spin–orbit coupling. The plasma frequency is Drude's, unscreened. All electrons are taken to have one mean free path λ, which isn't calculated. Correlations that make electrons heavier are left out.", "These are the figures of the magnetic order that is given, and can change much with that order.", "The remaining notes are on the crystal's structure and ground state.", "r²SCAN can give a metal moments that are too large, or that the real one lacks, and can choose the wrong order.", "r²SCAN's large moments on Mn made several metals' volumes over 5% too large in our tests."], "values": {"plasma_frequency_eV": 1.07, "rms_fermi_velocity_1e5_m_per_s": 0.96, "resistivity_times_mean_free_path_1e-16_ohm_m2": 44.7, "lowest_plasma_frequency_eV": 0.91, "highest_plasma_frequency_eV": 1.19, "resistivity_times_mean_free_path_along_best_axis_1e-16_ohm_m2": 38.3, "resistivity_times_mean_free_path_along_worst_axis_1e-16_ohm_m2": 57.0}, "structure": {"cell": {"a": 5.114, "b": 5.114, "c": 8.855, "alpha": 73.31, "beta": 89.39, "gamma": 60.24}, "sites": [["Sc", "1a", 0, 0, 0], ["Sc", "1a", 0.1252, 0.7496, 0.379], ["Sc", "1a", 0.4948, 0.019, 0.5163], ["W", "1a", 0.6103, 0.7975, 0.8797], ["Mn", "1a", 0.0511, 0.3872, 0.7102], ["Mn", "1a", 0.0542, 0.3717, 0.1852], ["Mn", "1a", 0.0649, 0.889, 0.6974], ["Mn", "1a", 0.3109, 0.3895, 0.943], ["Mn", "1a", 0.5599, 0.8842, 0.1888], ["Mn", "1a", 0.5607, 0.3995, 0.7022], ["Mn", "1a", 0.5677, 0.3907, 0.1781], ["Mn", "1a", 0.8072, 0.3874, 0.4443]], "relaxed_in": "r²SCAN", "starting_structure": "a calculated one from the Alexandria database"}, "ground_state": {"method": "r²SCAN", "program": "dft", "energy_above_hull_meV_per_atom": 84, "magnetic_order": "antiferromagnetic"}, "notes_on_the_results": {"notes": ["The plasma frequency is 1.19 eV at 18° from b, 1.10 at 26° from [1−10] and 0.91 at 9° from [1−11], with a root mean square of 1.07. On their own k-mesh, these sums have 0.75 states per eV and atom at the Fermi level.", "The resistivity times λ is 38.3 × 10⁻¹⁶ Ω m² at 17° from [110], 42.6 at 18° from [1−10] and 57.0 at 7° from [1−11], with a harmonic mean of 44.7.", "The remaining notes are on the crystal's structure and ground state.", "The crystal's relaxation began in space group R3m with 12 atoms in the primitive cell, and didn't keep that symmetry."]}, "run_times": {"this_property": ["r²SCAN single point with band energies, 19 runs (24 atoms, 392 k-points, spin-polarised): from 4.2 min to 8.1 min (both of those: bands at 268 k-points) on 16 vCPUs, summing to 2.1 h.", "BoltzTraP2, band interpolation and Boltzmann transport, 4 runs (24 atoms): from 5 s (24 bands, 110 irreducible k-points) to 27 s (26 bands, 2,146 irreducible k-points) on 4 vCPUs (AMD EPYC), summing to 47 s.", "Together these used 34 vCPU-hours."]}}